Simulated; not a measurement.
{"formula": "Pt5Ag7", "space_group": "Pm", "property": "plasma frequency and Fermi velocity", "method": {"name": "r²SCAN", "program": "The DFT code and BoltzTraP2 26.3.1", "known_error": "In our tests on 28 metals, its plasma frequencies missed the measured ones by 13% in the median and were mostly too high, most of all in the magnets Fe and FeSn, at 1.7 and 2.6 times the measured."}, "notes": ["BoltzTraP2 interpolated the bands from 2074 irreducible k-points. The sums over the Fermi surface are at 300 K, without spin–orbit coupling. The plasma frequency is Drude's, unscreened. All electrons are taken to have one mean free path λ, which isn't calculated. Correlations that make electrons heavier are left out."], "structure": {"cell": {"a": 8.086, "b": 2.806, "c": 8.601, "beta": 90.92}, "sites": [["Pt", "1a", 0, 0, 0], ["Pt", "1a", 0.007, 0, 0.3302], ["Pt", "1a", 0.4866, 0, 0.3241], ["Pt", "1b", 0.2442, 0.5, 0.1638], ["Pt", "1b", 0.7599, 0.5, 0.8409], ["Ag", "1a", 0.4997, 0, 0.9961], ["Ag", "1a", 0.5107, 0, 0.6673], ["Ag", "1a", 0.9941, 0, 0.6614], ["Ag", "1b", 0.2467, 0.5, 0.8314], ["Ag", "1b", 0.2518, 0.5, 0.5031], ["Ag", "1b", 0.7475, 0.5, 0.4881], ["Ag", "1b", 0.7488, 0.5, 0.1691]], "relaxed_in": "r²SCAN", "starting_structure": "a calculated one from the Alexandria database"}, "values": {"plasma_frequency_eV": 5.08, "rms_fermi_velocity_1e5_m_per_s": 6.39, "resistivity_times_mean_free_path_1e-16_ohm_m2": 13.1, "lowest_plasma_frequency_eV": 4.12, "highest_plasma_frequency_eV": 6.2, "resistivity_times_mean_free_path_along_best_axis_1e-16_ohm_m2": 8.68, "resistivity_times_mean_free_path_along_worst_axis_1e-16_ohm_m2": 19.4}, "ground_state": {"method": "r²SCAN", "program": "dft", "energy_above_hull_meV_per_atom": 33, "magnetic_order": "none"}, "notes_on_the_results": {"notes": ["The plasma frequency is 6.20 eV along b, 4.70 at 15° from [101] and 4.12 at 19° from [10−1], with a root mean square of 5.08. On their own k-mesh, these sums have 0.39 states per eV and atom at the Fermi level.", "The resistivity times λ is 8.68 × 10⁻¹⁶ Ω m² along b, 15.9 along [101] and 19.4 at 4° from [10−1], with a harmonic mean of 13.1."]}, "run_times": {"this_property": ["r²SCAN single point with band energies, 10 runs (12 atoms, 240 k-points): from 22 s (bands at 118 k-points) to 68 s (bands at 691 k-points) on 16 vCPUs (AMD EPYC), summing to 7.8 min.", "BoltzTraP2, band interpolation and Boltzmann transport, 4 runs (12 atoms, 12 bands): from 10 s (118 irreducible k-points) to 37 s (2,074 irreducible k-points) on 4 vCPUs (AMD EPYC), summing to 76 s.", "Together these used 2.2 vCPU-hours."]}}